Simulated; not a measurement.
{"formula": "V4Cr2Zn3C3", "space_group": "C2/c", "property": "Bader charges", "method": {"name": "r²SCAN, with Bader's analysis of the density", "program": "our DFT code", "known_error": "In our tests on over 100 crystals, our DFT code's and VASP's mean charges of an element differed by 0.01 e in the median, and by about 0.3 e at most, in perchlorates, where our DFT code's match a calculation with all the electrons."}, "notes": ["A Bader charge is not an oxidation state: in a salt it's usually smaller, and in an alloy it also counts how the atoms share the space.", "Our own script averages the atoms' charges, and gives any maximum of the density on a bond between two like atoms of a non-metal or metalloid to those atoms.", "Electrons between the atoms, as in an electride, count as an atom's unless the density has a maximum there.", "The remaining notes are on the crystal's structure and ground state.", "r²SCAN puts the magnetic metals Cr, Fe and Co too low in energy beside many of their compounds, so one that has been made can seem unstable, most of all where that element is among its competing phases.", "r²SCAN can give a metal moments that are too large, or that the real one lacks, and can choose the wrong order."], "values": {"mean_charges_e": {"V": 1.22, "Cr": 0.87, "Zn": -0.48, "C": -1.73}, "mean_basin_volumes_Å3": {"V": 9.6, "Cr": 10.7, "Zn": 16.8, "C": 10.3}}, "structure": {"cell": {"a": 8.682, "b": 5.001, "c": 13.332, "beta": 102.62}, "sites": [["V", "8f", 0.111, 0.0872, 0.0838], ["V", "8f", 0.2236, 0.0831, 0.4167], ["Cr", "8f", 0.0542, 0.4156, 0.9126], ["Zn", "4e", 0, 0.926, 0.25], ["Zn", "8f", 0.1729, 0.4136, 0.2503], ["C", "4c", 0.25, 0.25, 0], ["C", "8f", 0.0842, 0.2494, 0.5003]], "relaxed_in": "r²SCAN", "starting_structure": "a calculated one from the Open Quantum Materials Database"}, "ground_state": {"method": "r²SCAN", "program": "our DFT code", "energy_above_hull_meV_per_atom": 132, "magnetic_order": "antiferromagnetic"}, "run_times": {"this_property": ["Our DFT code, r²SCAN single point with Bader charges (48 atoms, 150 k-points, spin-polarised): 5.7 min on 16 vCPUs (Intel Xeon)."]}}